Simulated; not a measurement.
{"formula": "Pt2RhO6", "space_group": "C2/m", "property": "refractive index and optical absorption", "method": {"name": "r²SCAN+rVV10 by independent particles, moved to HSE06's gap, without excitons, local fields, phonons or spin–orbit coupling", "program": "dft", "known_error": "We have no test on magnets, and in our tests on 54 other crystals with direct gaps over 1.2 eV, it missed the refractive index measured below the gap by 3% on average."}, "notes": ["Spin–orbit coupling, which is left out, may change the gap and this spectrum.", "The onsets share the error of HSE06's gap. In our one test on a magnet of a 4d or 5d metal HSE06's gap was about 2 eV wider than the measured one, and in 44 magnetic insulators of 3d metals it missed by 0.7 eV on average.", "The remaining notes are on the crystal's structure and ground state.", "Without a U, the gap in r²SCAN+rVV10 of a compound with moments on an open d shell can be several times too narrow.", "The magnetic orders were compared without spin–orbit coupling, which is strong on Rh, and can change which is lowest.", "r²SCAN+rVV10 can choose the wrong magnetic order, or give one to a crystal that really has none."], "caution": "Some of these results are doubtful; see the notes after them.", "values": {"refractive_index_at_long_wavelengths": 3.36, "electronic_permittivity": 11.3, "refractive_index_at_589_nm": 1.94, "refractive_index_at_589_nm_by_polarisation": {"along b": 1.5, "at 37° from a": 2.17, "at 35° from c": 2.2}, "birefringence_at_long_wavelengths": 1.47, "birefringence_at_589_nm": 0.709, "abbe_number": null, "onset_of_direct_absorption_at_1_per_μm_eV": 1.33, "onset_above_band_gap_eV": 0.19, "onset_of_direct_absorption_at_10_per_μm_eV": 1.38, "direct_absorption_at_589_nm_per_μm": 12, "efficiency_of_an_ideal_solar_cell_0.5_μm_thick_by_direct_absorption_percent": 27.3}, "structure": {"cell": {"a": 12.315, "b": 3.095, "c": 5.501, "beta": 92.63}, "sites": [["Pt", "4i", 0.3335, 0, 0.6685], ["Rh", "2a", 0, 0, 0], ["O", "4i", 0.1604, 0, 0.0968], ["O", "4i", 0.1724, 0, 0.5687], ["O", "4i", 0.4914, 0, 0.7695]], "relaxed_in": "r²SCAN+rVV10", "starting_structure": "a calculated one from the Alexandria database"}, "ground_state": {"method": "r²SCAN+rVV10", "program": "dft", "energy_above_hull_meV_per_atom": 129, "magnetic_order": "antiferromagnetic"}, "notes_on_the_results": {"notes": ["Every transition is moved up by 0.95 eV, which makes the least direct gap 1.33 eV, as in HSE06. The band gap in HSE06 is 1.14 eV, and without phonons nothing is absorbed between the two.", "The transition across r²SCAN+rVV10's least direct gap is forbidden or nearly so: its Kane energy 2|p|²/m is under 0.01 eV. No transition at that point up to 3.0 eV higher has a mean Kane energy of 1 eV. But absorption is strong just above that gap, so the transition across the least direct gap doesn't describe the edge.", "The polarisations' onsets lie close together: their spread, from where one reaches 1 per μm to where all do, is 0.04 eV.", "Up to 8 eV, the mean ε₂, smoothed by 0.1 eV, has peaks of 26 at 1.5 eV, 7.2 at 4.6 eV and 14 at 5.8 eV.", "Light of 589 nm lies above the direct gap, so the index there is the real part of a complex one, which we haven't tested and which can change fast with the wavelength. The mean index rises by 0.9736 from 656 to 486 nm, for an Abbe number of 1.0, which doesn't count, since the crystal absorbs at or near those wavelengths.", "Sunlight (AM1.5G) offers 42.9 mA/cm² above the band gap of 1.14 eV, of which a film 500 nm thick on a mirror, with no reflection at its front, absorbs 35.2 by direct transitions. With only the radiative loss of a perfect absorber with that gap, a film's efficiency would be 27.3%. That is as uncertain as the absorption near the edge.", "The shift exceeds the gap that it corrects, so the strength of the absorption near the edge is uncertain. Where that absorption is strong, the index is uncertain too, even at long wavelengths. In a magnet one shift for all transitions is crude, and those within an ion's own shell, which colour many such crystals, are missing. Local fields would lower the index and the absorption most for light polarised perpendicular to its layers. In our tests on four layered semiconductors, that index less the one within the layers was 0.2 to 0.6 too high, so a large birefringence may be half the real one, and a small one many times too small or of the wrong sign. If p, d or f levels of Pt form a band edge, spin–orbit coupling mixes them, which can brighten a weak or forbidden transition, though not one that parity forbids.", "HSE06 can hold up moments and open a false gap in a compound of a 4d or 5d metal that is really a metal, as many ruthenates and molybdates are."]}, "run_times": {"this_property": ["HSE06 single point with band energies (18 atoms, 36 k-points, bands at 10 k-points, spin-polarised): 44 s on 16 vCPUs (AMD EPYC).", "r²SCAN+rVV10 single point with independent-particle optics (18 atoms, 486 k-points, 168 bands, k·p interpolation between the k-points, spin-polarised): 2.8 min on 16 vCPUs (AMD EPYC).", "r²SCAN+rVV10 single point with independent-particle optics (18 atoms, 486 k-points, 1 k-point for the optics, 51 empty bands, spin-polarised): 91 s on 16 vCPUs (AMD EPYC).", "Together these used 81 vCPU-minutes."]}}